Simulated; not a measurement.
{"formula": "C4H13NO6P2Zn", "space_group": "P-1", "property": "orbital make-up of the electronic states", "method": {"name": "r²SCAN+rVV10, with Löwdin's projections of the states", "program": "our DFT code", "known_error": "In our tests on 61 crystals, our DFT code and VASP agreed within 0.05 eV on a centre and 1 point on a share nine times in ten, but another choice of orbitals often changes a share by 10 to 60% of itself, and typically moves a centre by 0.1 eV, or by 0.3 for an early metal's d and 0.7 for a metal's p."}, "notes": ["Our DFT code projects the states on free atoms' orbitals, made orthogonal by Löwdin's method, and our own script averages over energy, so counts and shares are approximate.", "A shell's centre is the mean energy of the middle 80% of its filled states, over all its element's atoms, and its marks are the means around their 10% and 90% points. Its count includes its share of the bonds, so a formally empty shell has one too.", "What a shell has below the lowest energy that is counted, as in the 2s bands of N, O and F, is left out, so its count can be short.", "In our tests against measurement (in arXiv:1505.05245 and arXiv:2007.11150), r²SCAN put the d states of Zn and Cd 1.6 to 3.2 eV too high.", "Energies are from the valence-band top, and states are counted down to −12 eV, or −17 for Zn 3d. A shell may have gaps between its marks, so its centre is a mean and needn't be a level. Weight in a distant band can pull a mark far out, and the centre too.", "The shares of the highest filled and the lowest empty state are means over any states that are degenerate with them. Those within 0.3 eV can differ, since a flatter band nearby can outweigh that state.", "The remaining notes are on the crystal's structure and ground state.", "The gap in r²SCAN+rVV10 is typically 20 to 30% too narrow, by our tests."], "caution": "Some of these results are doubtful; see the notes after them.", "values": {"filled_shells": {"N 2p": {"electrons_per_atom": 4.2, "centre_eV": -7.03, "lower_mark_eV": -7.4, "upper_mark_eV": -4.8}, "H 1s": {"electrons_per_atom": 0.6, "centre_eV": -5.15, "lower_mark_eV": -9.0, "upper_mark_eV": -1.7}, "Zn 3d": {"electrons_per_atom": 9.9, "centre_eV": -3.82, "lower_mark_eV": -5.5, "upper_mark_eV": -1.6}, "C 2p": {"electrons_per_atom": 3.2, "centre_eV": -3.8, "lower_mark_eV": -7.5, "upper_mark_eV": -1.2}, "P 3p": {"electrons_per_atom": 1.3, "centre_eV": -5.01, "lower_mark_eV": -8.5, "upper_mark_eV": -2.3}, "O 2p": {"electrons_per_atom": 5.1, "centre_eV": -2.74, "lower_mark_eV": -6.7, "upper_mark_eV": -0.6}}, "shares_within_0.3_eV_of_the_valence_band_top_percent": {"O 2p": 78, "Zn 3d": 11, "C 2p": 8, "H 1s": 1, "the rest": 2}, "shares_within_0.3_eV_of_the_conduction_band_bottom_percent": {"H 1s": 23, "O 2p": 6, "C 2p": 4, "P 3p": 3, "the rest": 64}, "shares_of_the_highest_filled_state_percent": {"O 2p": 85, "Zn 3d": 13, "C 2p": 1, "the rest": 1}, "shares_of_the_lowest_empty_state_percent": {"H 1s": 25, "C 2p": 5, "O 2p": 5, "P 3p": 2, "the rest": 62}}, "structure": {"cell": {"a": 4.802, "b": 9.891, "c": 10.291, "alpha": 94.08, "beta": 97.98, "gamma": 90.57}, "sites": [["N", "2i", 0.1504, 0.0557, 0.1905], ["H", "2i", 0.0593, 0.4176, 0.3471], ["H", "2i", -0.0084, 0.0608, 0.2485], ["H", "2i", 0.0974, 0.6247, 0.2287], ["H", "2i", 0.066, 0.4841, 0.9037], ["H", "2i", 0.1059, 0.1194, 0.114], ["H", "2i", 0.1583, 0.9579, 0.1508], ["H", "2i", 0.1839, 0.6761, 0.7683], ["H", "2i", 0.2618, 0.579, 0.4858], ["H", "2i", 0.3118, 0.3953, 0.6527], ["H", "2i", 0.3384, 0.0826, 0.2482], ["H", "2i", 0.32, 0.7267, 0.0068], ["H", "2i", 0.4676, 0.3408, 0.4013], ["H", "2i", 0.5032, 0.4904, 0.7888], ["Zn", "2i", 0.3504, 0.1116, 0.6288], ["C", "2i", 0.1068, 0.4073, 0.827], ["C", "2i", 0.1658, 0.5988, 0.6859], ["C", "2i", 0.292, 0.4681, 0.7362], ["C", "2i", 0.3041, 0.6498, 0.5732], ["P", "2i", 0.1809, 0.8135, 0.5288], ["P", "2i", 0.2347, 0.2608, 0.9079], ["O", "2i", 0.001, 0.2097, 0.9785], ["O", "2i", 0.1406, 0.1914, 0.4827], ["O", "2i", 0.2666, 0.8484, 0.3973], ["O", "2i", 0.3039, 0.9155, 0.6441], ["O", "2i", 0.3391, 0.1554, 0.8126], ["O", "2i", 0.5044, 0.6924, 0.986]], "relaxed_in": "r²SCAN+rVV10", "starting_structure": "a measured one from the Crystallography Open Database"}, "ground_state": {"method": "r²SCAN+rVV10", "program": "our DFT code", "energy_above_hull_meV_per_atom": 24, "magnetic_order": "none"}, "notes_on_the_results": {"notes": ["The rest of the states lies in shells that aren't named, such as most elements' outer s, or in no orbital, as between the atoms. At the conduction-band bottom it is so large that the named shells are a poor description. Most metals' empty p shells aren't projected on, so their neighbours' counts and shares take in part of that weight."]}, "run_times": {"this_property": ["Our DFT code, r²SCAN+rVV10 single point with density of states (54 atoms, 54 k-points, 432-point k-mesh for the density of states): 2.0 min on 16 vCPUs (AMD EPYC)."]}}